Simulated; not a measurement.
{"formula": "C30H40S2", "space_group": "P-1", "property": "effective masses", "method": {"name": "r²SCAN+rVV10 without spin–orbit coupling or phonons, as the bare bands' conductivity masses, averaged over each edge's carriers at 300 K", "program": "The DFT code and BoltzTraP2 26.3.1", "known_error": "We have no test on crystals of molecules, whose masses depend strongly on the functional, and whose real carriers often hop as small polarons."}, "notes": ["A carrier's mass is the harmonic mean over directions.", "The distance to the next band is the least at one k-point, among the states within 0.1 eV of the edge.", "Values are capped at 50 mₑ. A heavier mass is only rough, and the interpolation's noise can make it far too light.", "Coordinates of k are in the reciprocal axes of the conventional cell.", "The remaining notes are on the crystal's structure and ground state.", "In a crystal of molecules, the gap in r²SCAN+rVV10 was typically 35 to 45% narrower than by G₀W₀ in our tests."], "values": {"electron_mass_mₑ": 2.0, "electron_masses_by_direction_mₑ": {"at 23° from [110]": 0.81, "at 17° from [1−10]": 4.3, "normal to the ab plane": "over 50"}, "electron_density_of_states_mass_mₑ": 3.3, "effective_density_of_conduction_states_at_300_K_per_cm3": 1.5e+20, "conduction_bottom_at": "zone-boundary point k = (0.5, 0, 0)", "distance_to_the_next_conduction_band_eV": 0.46, "hole_mass_mₑ": 2.8, "hole_masses_by_direction_mₑ": {"at 5° from b": 1.0, "at 5° from a": 9.4, "normal to the ab plane": "over 50"}, "hole_density_of_states_mass_mₑ": 4.6, "effective_density_of_valence_states_at_300_K_per_cm3": 2.5e+20, "valence_top_at": "zone-boundary point k = (0, 0.5, 0)", "distance_to_the_next_valence_band_eV": 0.2}, "structure": {"cell": {"a": 5.073, "b": 10.769, "c": 11.795, "alpha": 107.78, "beta": 98.92, "gamma": 89.99}, "sites": [["C", "2i", 0.0191, 0.3723, 0.1781], ["C", "2i", 0.0329, 0.7661, 0.8659], ["C", "2i", 0.0885, 0.0377, 0.9806], ["C", "2i", 0.1089, 0.1736, 0.0405], ["C", "2i", 0.1932, 0.4159, 0.1196], ["C", "2i", 0.1916, 0.6584, 0.2324], ["C", "2i", 0.2054, 0.9045, 0.3342], ["C", "2i", 0.2069, 0.8444, 0.83], ["C", "2i", 0.2328, 0.1487, 0.4394], ["C", "2i", 0.2333, 0.9763, 0.8864], ["C", "2i", 0.2584, 0.3905, 0.5503], ["C", "2i", 0.2954, 0.5508, 0.1349], ["C", "2i", 0.3091, 0.7919, 0.2415], ["C", "2i", 0.3329, 0.0365, 0.345], ["C", "2i", 0.3623, 0.2815, 0.4539], ["H", "2i", -0.0266, 0.6574, 0.2115], ["H", "2i", -0.0121, 0.9062, 0.3097], ["H", "2i", 0.0154, 0.1517, 0.4154], ["H", "2i", 0.0439, 0.3989, 0.5254], ["H", "2i", 0.0715, 0.5636, 0.7498], ["H", "2i", 0.2393, 0.64, 0.3195], ["H", "2i", 0.2401, 0.8882, 0.4226], ["H", "2i", 0.2667, 0.1298, 0.5266], ["H", "2i", 0.2447, 0.5713, 0.0486], ["H", "2i", 0.2888, 0.37, 0.6365], ["H", "2i", 0.2655, 0.8069, 0.1527], ["H", "2i", 0.2926, 0.0539, 0.2571], ["H", "2i", 0.322, 0.799, 0.7592], ["H", "2i", 0.3253, 0.3016, 0.3673], ["H", "2i", 0.3577, 0.4854, 0.5646], ["H", "2i", 0.3697, 0.036, 0.86], ["H", "2i", 0.5149, 0.555, 0.1535], ["H", "2i", 0.4201, 0.7218, 0.523], ["H", "2i", 0.5279, 0.7929, 0.2633], ["H", "2i", 0.4489, 0.9658, 0.6326], ["S", "2i", 0.3005, 0.2875, 0.0091]], "relaxed_in": "r²SCAN+rVV10", "starting_structure": "a measured one from the Crystallography Open Database"}, "ground_state": {"method": "r²SCAN+rVV10", "program": "dft", "energy_above_hull_meV_per_atom": 72, "magnetic_order": "none"}, "notes_on_the_results": {"notes": ["Electrons, whose edge lies at the zone-boundary point k = (0.5, 0, 0): 0.81 mₑ at 23° from [110], 4.30 at 17° from [1−10] and 330 normal to the ab plane, with a harmonic mean of 2.03. Their density-of-states mass, with all bands and valleys, is 3.33 mₑ. At the edge's own wavevector, the next band lies 0.66 eV higher. Among the states within 0.1 eV of the edge, that vertical distance falls to about 0.46 eV.", "Holes, whose edge lies at the zone-boundary point k = (0, 0.5, 0): 1.02 mₑ at 5° from b, 9.38 at 5° from a and 1800 normal to the ab plane, with a harmonic mean of 2.75. Their density-of-states mass, with all bands and valleys, is 4.59 mₑ. At the edge's own wavevector, the next band lies 0.34 eV lower. Among the states within 0.1 eV of the edge, that vertical distance falls to about 0.20 eV.", "The remaining notes are on the crystal's structure and ground state.", "Its volume ends 9% smaller than in the measured structure from which it began. The calculation leaves out thermal and zero-point expansion."]}, "run_times": {"this_property": ["r²SCAN+rVV10 single point with band energies, 5 runs (72 atoms, 20 k-points): from 12 s (bands at 50 k-points) to 76 s (bands at 320 k-points) on 16 vCPUs, summing to 4.1 min.", "BoltzTraP2, band interpolation and Boltzmann transport (72 atoms, 4 bands, 583 irreducible k-points): 5 s on 4 vCPUs (AMD EPYC).", "Together these used 66 vCPU-minutes."]}}